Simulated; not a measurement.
{"formula": "CaLa2Te3", "space_group": "Immm", "property": "Bader charges", "method": {"name": "r²SCAN+rVV10, with Bader's analysis of the density", "program": "our DFT code", "known_error": "In our tests on over 100 crystals, our DFT code's and VASP's mean charges of an element differed by 0.01 e in the median, and by about 0.3 e at most, in perchlorates, where our DFT code's match a calculation with all the electrons."}, "notes": ["A Bader charge is not an oxidation state: in a salt it's usually smaller, and in an alloy it also counts how the atoms share the space.", "Our own script averages the atoms' charges, and gives any maximum of the density on a bond between two like atoms of a non-metal or metalloid to those atoms.", "Electrons between the atoms, as in an electride, count as an atom's unless the density has a maximum there.", "The values leave out spin–orbit coupling."], "caution": "The crystal's structure or ground state is in some doubt; see the notes after the results.", "values": {"mean_charges_e": {"Ca": 1.43, "La": 1.52, "Te": -1.49}, "mean_basin_volumes_Å3": {"Ca": 14.8, "La": 24.8, "Te": 44.6}}, "structure": {"cell": {"a": 4.502, "b": 6.429, "c": 13.713}, "sites": [["Ca", "2a", 0, 0, 0], ["La", "4i", 0, 0, 0.332], ["Te", "2d", 0.5, 0, 0.5], ["Te", "4j", 0.5, 0, 0.1596]], "relaxed_in": "r²SCAN+rVV10", "starting_structure": "a calculated one from the Alexandria database"}, "ground_state": {"method": "r²SCAN+rVV10", "program": "our DFT code", "energy_above_hull_meV_per_atom": 31, "magnetic_order": "none"}, "notes_on_the_results": {"notes": ["The remaining notes are on the crystal's structure and ground state.", "Another structure of this formula, one from OQMD in space group P-3m1, lies 15 meV per atom below the crystal."]}, "run_times": {"this_property": ["Our DFT code, r²SCAN+rVV10 single point with Bader charges (6 atoms, 480 k-points): 46 s on 4 vCPUs (Intel Xeon)."]}}